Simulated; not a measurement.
{"formula": "ScZrRu", "space_group": "Ima2", "property": "Bader charges", "method": {"name": "r²SCAN, with Bader's analysis of the density", "program": "our DFT code", "known_error": "In our tests on over 100 crystals, our DFT code's and VASP's mean charges of an element differed by 0.01 e in the median, and by about 0.3 e at most, in perchlorates, where our DFT code's match a calculation with all the electrons."}, "notes": ["A Bader charge is not an oxidation state: in a salt it's usually smaller, and in an alloy it also counts how the atoms share the space.", "Our own script averages the atoms' charges, and gives any maximum of the density on a bond between two like atoms of a non-metal or metalloid to those atoms.", "Electrons between the atoms, as in an electride, count as an atom's unless the density has a maximum there."], "structure": {"cell": {"a": 5.97, "b": 6.371, "c": 6.305}, "sites": [["Sc", "4b", 0.25, 0.1745, 0], ["Zr", "4b", 0.25, 0.6848, 0.1451], ["Ru", "4a", 0, 0, 0.338]], "relaxed_in": "r²SCAN", "starting_structure": "a calculated one from the Alexandria database"}, "values": {"mean_charges_e": {"Sc": 1.39, "Zr": 0.85, "Ru": -2.24}, "mean_basin_volumes_Å3": {"Sc": 12.5, "Zr": 19.8, "Ru": 27.6}}, "ground_state": {"method": "r²SCAN", "program": "our DFT code", "energy_above_hull_meV_per_atom": 97, "magnetic_order": "none"}, "run_times": {"this_property": ["Our DFT code, r²SCAN single point with Bader charges (6 atoms, 9×9×9 k-mesh): 37 s on 4 vCPUs (Intel Xeon)."]}}